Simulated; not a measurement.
{"formula": "Ag2BiF6", "space_group": "Pmn2_1", "property": "magnetic moments under pressure", "method": {"name": "r²SCAN, from cells of slightly less and more volume with the shape and atoms relaxed, at 0 K", "program": "dft", "known_error": "In our tests of r²SCAN on three strongly magnetic metals, the net moment's fall with pressure was within 12% of the measured one in two of them, but three times too small in YFe₂, and in 29 crystals whose d ln m/d ln V was 1 or more, another meta-GGA found no magnetic order in half, and typically differed by a factor of two in the rest."}, "notes": ["The values leave out spin–orbit coupling.", "The remaining notes are on the crystal's structure and ground state.", "Without a U, r²SCAN can turn an insulating oxide or halide with moments into a metal.", "r²SCAN can give a metal moments that are too large, or that the real one lacks, and can choose the wrong order."], "structure": {"cell": {"a": 11.556, "b": 5.563, "c": 4.252}, "sites": [["Ag", "4b", 0.1709, 0.2333, 0], ["Bi", "2a", 0, 0.721, 0.4433], ["F", "2a", 0, 0.397, 0.1005], ["F", "2a", 0, 0.8909, 0.9265], ["F", "4b", 0.1525, 0.4958, 0.5962], ["F", "4b", 0.167, 0.9709, 0.3962]], "relaxed_in": "r²SCAN", "starting_structure": "a calculated one from the Alexandria database"}, "values": {"log_moment_slope_with_log_volume": null, "hydrostatic_bulk_modulus_GPa": null}, "ground_state": {"method": "r²SCAN", "program": "dft", "energy_above_hull_meV_per_atom": 31, "magnetic_order": "ferromagnetic"}, "notes_on_the_results": {"notes": ["The atoms move on by up to 0.07 Å once they are relaxed more tightly, even with no strain, so the numbers that follow may be far off, and don't count as results. With 2% less and more volume (steps of 0.02 in ln V), and the shape and atoms relaxed, in the same magnetic order, the pressure changes by +0.33 and −0.65 GPa, which is a bulk modulus of 24.3 GPa. Each 1% of volume changes a by −0.03%, b by 0.09% and c by 0.94%. The integral of the spin density's size, which is 0.12 μB per atom, changes by −0.26% when squeezed and by +0.21% when stretched, so d ln m/d ln V is 0.12. The net moment doesn't change.", "The remaining notes are on the crystal's structure and ground state.", "The crystal's relaxation began in space group P4_2/mnm with 18 atoms in the primitive cell, and didn't keep that symmetry."]}, "run_times": {"this_property": ["r²SCAN relaxation in a fixed cell, 8 runs (36 atoms, 162 k-points, spin-polarised): from 5.7 min (5 steps) to 9.4 min (8 steps) on 16 vCPUs (AMD EPYC), summing to 63 min."]}}